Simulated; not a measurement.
{"formula": "Pr2Sn2O7", "space_group": "Fd-3m", "property": "band gap under pressure", "method": {"name": "r²SCAN, from cells of slightly less and more volume with the shape and atoms relaxed, at 0 K", "program": "our DFT code", "known_error": "In our tests of r²SCAN on nine mostly stiff crystals without moments, the gap's dE/d ln V was on average 1.0 eV from the measured one and its dE/dP 7 meV per GPa, though a soft crystal's error per GPa can be many times that; none of those tests used our PAW files with 4f in the core."}, "notes": ["With 4f held in the core, the band edges are those of the other electrons, and the real crystal may have a 4f level between them.", "The slopes leave out spin–orbit coupling, which can change them.", "The remaining notes are on the crystal's structure and ground state.", "Pr is calculated as trivalent, with its 4f electrons held in the core, so their moment and levels are left out. Its PAW file is pslibrary's, regenerated with an added f projector that was set by agreement with VASP.", "Pr's filled 4f level can really lie above the anions' bands, and narrow the gap greatly.", "The gap in r²SCAN is usually too narrow, unless a real 4f level lies inside it.", "The ground state's values with spin–orbit coupling are our DFT code's without it, plus the changes that VASP finds in r²SCAN, since our DFT code can't add it with our PAW files that hold 4f electrons in the core."], "values": {"gap_slope_with_pressure_meV_per_GPa": 47.7, "gap_slope_with_log_volume_eV": -8.51, "least_direct_gap_slope_with_log_volume_eV": -8.51, "hydrostatic_bulk_modulus_GPa": 178}, "structure": {"origin_choice": 2, "cell": {"a": 10.671}, "sites": [["Pr", "16c", 0, 0, 0], ["Sn", "16d", 0.5, 0.5, 0.5], ["O", "8a", 0.125, 0.125, 0.125], ["O", "48f", 0.4187, 0.125, 0.125]], "relaxed_in": "r²SCAN", "starting_structure": "a calculated one from the Materials Project"}, "ground_state": {"method": "r²SCAN", "program": "our DFT code", "energy_above_hull_meV_per_atom": 0, "band_gap_eV": 3.49, "band_gap_with_spin_orbit_eV": 3.48, "magnetic_order_without_4f_moments": "none"}, "notes_on_the_results": {"notes": ["With 2% less and more volume (steps of 0.02 in ln V), and the shape and atoms relaxed, the pressure changes by +3.73 and −3.40 GPa, which is a bulk modulus of 178 GPa.", "The r²SCAN gap changes by +171 meV when squeezed and by −169 meV when stretched, so dE/d ln V is −8.51 eV and dE/dP is 47.7 meV per GPa.", "The gap stays direct, so the least direct gap has nearly the same slope."]}, "run_times": {"this_property": ["Our DFT code, r²SCAN relaxation in a fixed cell, 3 runs (22 atoms, 5×5×5 k-mesh): from 9 s (2 steps) to 13 s (3 steps) on 16 vCPUs (AMD EPYC), summing to 33 s.", "Our DFT code, r²SCAN single point with band energies, 3 runs (22 atoms, 3×3×3 k-mesh, bands at 8 k-points): 12 to 13 s each on 4 vCPUs (AMD EPYC), summing to 38 s.", "Together these used 11 vCPU-minutes."]}}